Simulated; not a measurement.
{"formula": "KFeF4", "space_group": "Cmcm", "property": "altermagnetism and spin splitting", "method": {"name": "r²SCAN+U (U = 2.5 eV on Fe)", "program": "dft", "known_error": "Its classing of a given order agreed with a second analysis for all 137 antiferromagnets in our tests, so it is as sure as the calculated order and structure."}, "notes": ["The remaining notes are on the crystal's structure and ground state.", "In our tests on five chlorides and bromides, the gap in r²SCAN with a U was up to 1.5 eV too narrow. We have tested no fluoride, whose gap may be several eV too narrow.", "r²SCAN+U can choose the wrong magnetic order, or give one to a crystal that really has none."], "values": {"is_altermagnet": false, "largest_spin_moment_within_a_sphere_μB": 4.03, "best_other_order_less_best_altermagnet_meV_per_magnetic_atom": -53}, "structure": {"cell": {"a": 3.942, "b": 12.135, "c": 7.661}, "sites": [["K", "4c", 0, 0.2712, 0.25], ["Fe", "4a", 0, 0, 0], ["F", "4b", 0, 0.5, 0], ["F", "4c", 0, 0.0379, 0.25], ["F", "8f", 0, 0.1518, 0.5508]], "relaxed_in": "r²SCAN+U (U = 2.5 eV on Fe)", "starting_structure": "a calculated one from the Materials Project"}, "ground_state": {"method": "r²SCAN+U", "program": "dft", "energy_above_hull_meV_per_atom": 0, "magnetic_order": "antiferromagnetic"}, "notes_on_the_results": {"notes": ["In the calculated order, spins are opposed in all of the Fe–Fe pairs at 3.83 Å and in all at 3.94 Å. The real crystal's pattern can be another.", "It isn't an altermagnet, since a translation takes one spin's atoms to the other's, which makes the two spins' bands the same at every k-point. Of the orders that were searched, the best altermagnet lies 53 meV per Fe higher. That compares the best order of each sort on the structure and k-points of the search's rougher runs, and so leaves out what each gains by relaxing."]}}